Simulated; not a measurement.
{"material": "amorphous B₀.₉Ba₀.₁O₁.₂₄N₀.₁₄ on Ga₂AsSb", "family": "amorphous insulators on silicon, germanium and other cubic channels", "design": {"channel": "Ga2AsSb", "host": "B", "guest": "Ba", "share": 0.1, "nitrogen": 0.1}, "what": "one periodic stack of amorphous B₀.₉Ba₀.₁O₁.₂₄N₀.₁₄ and Ga₂AsSb(001), with two interfaces", "formula": "Ba8Ga48As20B68N12O104Sb20", "method": "A stack is periodic, with two abrupt interfaces on Ga₂AsSb(001), and has no native oxide, interlayer, hydrogen or fixed charge. Both of the channel's faces end in Ga. The insulator has just enough extra anions to take the electrons of the faces' cut bonds. The channel is an unstrained, ordered cell of eight atoms, and not a random alloy. The insulator was melted and quenched between the faces by the learned potential PET-MAD, with every mass set to 25 u, under restraints that keep the channel whole, its back bonds free of anions, the anions apart and the film unpolarised. Then r²SCAN relaxed it for up to about eight steps at one k-point, with the channel's inner planes held, and lined up the two sides by the potentials at their atoms. The insulator's edges are medians over 6 cells of the glass alone, which PET-MAD quenched and r²SCAN relaxed. They are from PBE0 with 1/ε∞ of exact exchange, in one snapshot of PET-MAD's zero-point and 300 K vibrations. The channel's edges are HSE06's at r²SCAN's lattice, with the valence edge raised as spin–orbit coupling raises r²SCAN's. The code is our DFT code, but for the channel's lattice and spin–orbit shift and the glass's ε∞, which are VASP's.", "check_against_measurements": {"summary": "This method failed its check, against internal photoemission from one group on 12 channels and photoemission from seven groups on silicon. Between channels, a change in the insulator's conduction edge over the channel's valence edge was 0.68 eV off (root mean square), where 0.5 was allowed and predicting no change gives 0.70. A change of insulator was 0.69 eV off for electrons, against 0.64, and 0.87 for holes, against 0.92. Without silica, both were about twice as far off as predicting no change. Against internal photoemission, the conduction edges of insulators other than silica lay 0.5 eV too low on silicon, on average, and 0.5 eV too high on germanium. Barriers for holes were 0.7 eV too high on average, and Al₂O₃'s and HfO₂'s on silicon 0.9 to 2.3 eV too high. Nine of the alloy channels weren't compared, SiGe among them. The channel's gap, which the barrier for electrons subtracts, is unchecked, as are the density, the permittivity and the bonds.", "properties": {}}, "caveats": ["The potential feels no long-range field, and it sets where the ions near the interface end up, and so the interface's dipole. Melting eight pairs again in r²SCAN moved their mean barriers by up to 0.7 eV, and the standard errors leave that out.", "A stack has a gap if r²SCAN gives it over 0.3 eV at its one k-point. The others are averaged in, and the mean is unsound if they are the majority.", "By our own rule, a cell is partly crystallised if its cations' strongest Bragg peak is over half a perfect crystal's. Glassy ones have 0.15 to 0.4 of it, and some lie between.", "The hybrid's gaps of these glasses can miss those of real films by about 2 eV either way. Silica's is 9.9 eV against a measured 8.9 (Afanas'ev and Stesmans, 2000)."], "this_stack": {"electron_barrier_ev": 2.582, "hole_barrier_ev": 5.133, "r2scan_gap_at_one_k_point_ev": 1.368}, "mean_of_all_stacks": {"electron_barrier_ev": 3.363, "hole_barrier_ev": 4.351, "percent_with_a_gap": 100.0}, "partly_crystallised": false, "strongest_bragg_peak_of_the_cations": 0.122, "mean_atom_of_the_channel_faces": {"bonds_to_insulator_anions": 2.0, "bonds_to_insulator_cations": 0.062, "bonds_along_the_face": 0.0, "share_with_under_four_bonds": 0.062}, "largest_force_left_ev_angstrom": 0.215, "quench_ps": 13.8, "structure_from_learned_potential": {"lattice_angstrom": [[11.814, 0.0, 0.0], [0.0, 11.814, 0.0], [0.0, 0.0, 38.708]], "sites_fractional": [["Ga", 0.0186, 0.0029, 0.3828], ["Ga", 0.2718, 0.2483, 0.3863], ["Ga", 0.9755, 0.4612, 0.3727], ["Ga", 0.2742, 0.7906, 0.3841], ["Ga", 0.4902, 0.9706, 0.3821], ["Ga", 0.7309, 0.2638, 0.3781], ["Ga", 0.4857, 0.4711, 0.3801], ["Ga", 0.7282, 0.7773, 0.3856], ["As", 0.13, 0.3595, 0.3439], ["Sb", 0.3831, 0.1221, 0.3436], ["As", 0.1291, 0.8764, 0.3439], ["Sb", 0.3711, 0.6267, 0.3463], ["As", 0.6165, 0.3762, 0.3398], ["Sb", 0.8715, 0.122, 0.3449], ["As", 0.622, 0.8757, 0.3406], ["Sb", 0.8714, 0.6385, 0.3478], ["Ga", 0.006, 0.2427, 0.3056], ["Ga", 0.2405, 0.0026, 0.306], ["Ga", 0.0125, 0.7498, 0.3067], ["Ga", 0.2391, 0.5006, 0.307], ["Ga", 0.5077, 0.2464, 0.3037], ["Ga", 0.7411, 0.0013, 0.3053], ["Ga", 0.5068, 0.744, 0.3059], ["Ga", 0.744, 0.5078, 0.3062], ["As", 0.125, 0.125, 0.267], ["Sb", 0.375, 0.375, 0.267], ["As", 0.125, 0.625, 0.267], ["Sb", 0.375, 0.875, 0.267], ["As", 0.625, 0.125, 0.267], ["Sb", 0.875, 0.375, 0.267], ["As", 0.625, 0.625, 0.267], ["Sb", 0.875, 0.875, 0.267], ["Ga", 0.0087, 0.0, 0.2289], ["Ga", 0.2413, 0.25, 0.2289], ["Ga", 0.0087, 0.5, 0.2289], ["Ga", 0.2413, 0.75, 0.2289], ["Ga", 0.5087, 0.0, 0.2289], ["Ga", 0.7413, 0.25, 0.2289], ["Ga", 0.5087, 0.5, 0.2289], ["Ga", 0.7413, 0.75, 0.2289], ["As", 0.125, 0.375, 0.1907], ["Sb", 0.375, 0.125, 0.1907], ["As", 0.125, 0.875, 0.1907], ["Sb", 0.375, 0.625, 0.1907], ["As", 0.625, 0.375, 0.1907], ["Sb", 0.875, 0.125, 0.1907], ["As", 0.625, 0.875, 0.1907], ["Sb", 0.875, 0.625, 0.1907], ["Ga", 0.0087, 0.25, 0.1526], ["Ga", 0.2413, 0.0, 0.1526], ["Ga", 0.0087, 0.75, 0.1526], ["Ga", 0.2413, 0.5, 0.1526], ["Ga", 0.5087, 0.25, 0.1526], ["Ga", 0.7413, 0.0, 0.1526], ["Ga", 0.5087, 0.75, 0.1526], ["Ga", 0.7413, 0.5, 0.1526], ["As", 0.125, 0.125, 0.1144], ["Sb", 0.375, 0.375, 0.1144], ["As", 0.125, 0.625, 0.1144], ["Sb", 0.375, 0.875, 0.1144], ["As", 0.625, 0.125, 0.1144], ["Sb", 0.875, 0.375, 0.1144], ["As", 0.625, 0.625, 0.1144], ["Sb", 0.875, 0.875, 0.1144], ["Ga", 0.0127, 0.9947, 0.0772], ["Ga", 0.245, 0.2462, 0.0748], ["Ga", 0.0062, 0.503, 0.0756], ["Ga", 0.2493, 0.7407, 0.0775], ["Ga", 0.5024, 0.0041, 0.0755], ["Ga", 0.7466, 0.2417, 0.0773], ["Ga", 0.5129, 0.4957, 0.0757], ["Ga", 0.7423, 0.7484, 0.0758], ["As", 0.1297, 0.3796, 0.0392], ["Sb", 0.3697, 0.1204, 0.0329], ["As", 0.1288, 0.8653, 0.0419], ["Sb", 0.3788, 0.62, 0.038], ["As", 0.6325, 0.3623, 0.0404], ["Sb", 0.8819, 0.1174, 0.0379], ["As", 0.6182, 0.8714, 0.041], ["Sb", 0.872, 0.6238, 0.0341], ["Ga", 0.9991, 0.268, 0.0047], ["Ga", 0.2225, 0.9869, 0.999], ["Ga", 0.0538, 0.7119, 0.0052], ["Ga", 0.2333, 0.512, 0.9985], ["Ga", 0.5261, 0.239, 0.9984], ["Ga", 0.7274, 0.0009, 0.0061], ["Ga", 0.5133, 0.7454, 0.9999], ["Ga", 0.7633, 0.4631, 0.0003], ["O", 0.1404, 0.6786, 0.8028], ["B", 0.3288, 0.8081, 0.9576], ["O", 0.2528, 0.3918, 0.5758], ["O", 0.6179, 0.6394, 0.458], ["N", 0.7303, 0.6067, 0.8639], ["O", 0.8463, 0.0102, 0.7404], ["B", 0.9439, 0.9379, 0.5115], ["B", 0.589, 0.5441, 0.9687], ["O", 0.2706, 0.1841, 0.4296], ["O", 0.9136, 0.9755, 0.5446], ["B", 0.6715, 0.0849, 0.4244], ["O", 0.1728, 0.8367, 0.4748], ["N", 0.782, 0.0515, 0.4402], ["B", 0.0563, 0.5837, 0.7044], ["O", 0.0408, 0.6684, 0.7244], ["O", 0.2925, 0.2791, 0.883], ["O", 0.6378, 0.6592, 0.3967], ["O", 0.1198, 0.344, 0.9062], ["B", 0.7458, 0.0725, 0.5941], ["B", 0.2202, 0.3661, 0.8893], ["N", 0.6884, 0.0775, 0.6266], ["B", 0.552, 0.1511, 0.9058], ["O", 0.539, 0.9322, 0.559], ["B", 0.4224, 0.1178, 0.7779], ["O", 0.4465, 0.7803, 0.626], ["N", 0.6676, 0.7626, 0.8188], ["O", 0.5902, 0.4687, 0.6816], ["O", 0.2898, 0.7119, 0.9401], ["O", 0.3081, 0.1248, 0.7906], ["B", 0.0925, 0.2556, 0.9272], ["O", 0.4722, 0.3149, 0.9616], ["N", 0.2497, 0.785, 0.6204], ["O", 0.7752, 0.4705, 0.6154], ["B", 0.6214, 0.0054, 0.6404], ["B", 0.9722, 0.649, 0.6349], ["B", 0.1264, 0.9416, 0.4732], ["O", 0.2744, 0.3361, 0.7917], ["B", 0.1611, 0.9903, 0.6945], ["O", 0.4464, 0.1039, 0.5701], ["O", 0.445, 0.2335, 0.7749], ["B", 0.5119, 0.8148, 0.6516], ["B", 0.7592, 0.851, 0.5095], ["O", 0.1096, 0.3028, 0.5422], ["B", 0.9244, 0.3663, 0.9509], ["O", 0.0172, 0.282, 0.9544], ["B", 0.9037, 0.3442, 0.4241], ["Ba", 0.9524, 0.7699, 0.8328], ["O", 0.5786, 0.0592, 0.9248], ["B", 0.4495, 0.9896, 0.5737], ["O", 0.5157, 0.838, 0.7814], ["O", 0.3681, 0.9347, 0.5925], ["B", 0.5941, 0.3358, 0.8869], ["B", 0.3336, 0.2422, 0.7866], ["O", 0.4589, 0.5771, 0.4927], ["O", 0.4391, 0.8195, 0.9665], ["O", 0.9621, 0.2117, 0.5082], ["O", 0.8492, 0.5928, 0.5063], ["B", 0.5705, 0.5907, 0.4866], ["O", 0.8951, 0.4146, 0.9231], ["B", 0.9491, 0.731, 0.739], ["B", 0.7058, 0.4308, 0.7578], ["O", 0.1586, 0.4817, 0.8045], ["O", 0.6299, 0.2357, 0.901], ["O", 0.075, 0.4994, 0.6865], ["Ba", 0.0969, 0.0699, 0.8241], ["B", 0.1913, 0.6534, 0.9433], ["N", 0.8912, 0.2544, 0.4486], ["O", 0.6879, 0.9383, 0.5171], ["O", 0.851, 0.5287, 0.5626], ["O", 0.1275, 0.103, 0.398], ["B", 0.571, 0.7501, 0.798], ["B", 0.9314, 0.0637, 0.5658], ["O", 0.8978, 0.5544, 0.8056], ["N", 0.5721, 0.922, 0.6596], ["O", 0.4865, 0.0297, 0.7713], ["B", 0.7346, 0.2359, 0.727], ["O", 0.5787, 0.5039, 0.8324], ["O", 0.5563, 0.496, 0.4207], ["O", 0.9593, 0.5585, 0.6141], ["O", 0.0142, 0.1434, 0.5629], ["Ba", 0.6079, 0.5839, 0.5859], ["O", 0.1039, 0.2954, 0.8254], ["O", 0.2507, 0.8886, 0.9646], ["O", 0.9952, 0.4216, 0.4258], ["O", 0.8657, 0.8678, 0.4965], ["O", 0.6475, 0.5643, 0.5126], ["B", 0.1711, 0.365, 0.8094], ["B", 0.5758, 0.5457, 0.8], ["N", 0.14, 0.6236, 0.9768], ["N", 0.9855, 0.6787, 0.5461], ["O", 0.2714, 0.1982, 0.5596], ["B", 0.0897, 0.057, 0.9434], ["O", 0.0764, 0.3153, 0.4706], ["O", 0.3024, 0.4213, 0.9667], ["O", 0.6859, 0.3292, 0.7433], ["O", 0.126, 0.149, 0.9226], ["B", 0.2312, 0.7584, 0.4556], ["N", 0.2363, 0.9139, 0.7043], ["Ba", 0.275, 0.5723, 0.6452], ["B", 0.8409, 0.9491, 0.4284], ["B", 0.8613, 0.5689, 0.7743], ["O", 0.5822, 0.024, 0.4159], ["O", 0.0762, 0.9028, 0.8691], ["O", 0.76, 0.8242, 0.6747], ["O", 0.9615, 0.94, 0.7873], ["O", 0.0916, 0.5839, 0.8554], ["B", 0.1902, 0.1016, 0.4282], ["O", 0.8503, 0.3658, 0.3936], ["B", 0.7999, 0.173, 0.4389], ["O", 0.1891, 0.4133, 0.4291], ["O", 0.2399, 0.4751, 0.8796], ["O", 0.8709, 0.6759, 0.7574], ["N", 0.6957, 0.2081, 0.4213], ["B", 0.6977, 0.6865, 0.8418], ["O", 0.7182, 0.7451, 0.5168], ["B", 0.6052, 0.5988, 0.4244], ["B", 0.6573, 0.5129, 0.8594], ["O", 0.8089, 0.2432, 0.7013], ["O", 0.5671, 0.7446, 0.6755], ["O", 0.8086, 0.4846, 0.7536], ["O", 0.7348, 0.7271, 0.6201], ["O", 0.3908, 0.4829, 0.7041], ["B", 0.6463, 0.8321, 0.674], ["O", 0.4801, 0.3538, 0.8809], ["B", 0.9025, 0.5992, 0.5383], ["O", 0.342, 0.5211, 0.4472], ["Ba", 0.9076, 0.4081, 0.8586], ["O", 0.6721, 0.4671, 0.9631], ["B", 0.1285, 0.5835, 0.8201], ["B", 0.2104, 0.2974, 0.5594], ["O", 0.0739, 0.8254, 0.5869], ["O", 0.5157, 0.6448, 0.7922], ["B", 0.3488, 0.8376, 0.611], ["B", 0.9759, 0.2575, 0.4763], ["B", 0.0324, 0.2184, 0.5368], ["B", 0.9192, 0.9303, 0.7562], ["B", 0.1368, 0.7763, 0.6147], ["O", 0.6886, 0.1341, 0.739], ["O", 0.9515, 0.8428, 0.7333], ["O", 0.1396, 0.6144, 0.9134], ["N", 0.9295, 0.0394, 0.8777], ["O", 0.2815, 0.7017, 0.7059], ["B", 0.3695, 0.6019, 0.4707], ["O", 0.3139, 0.7002, 0.4746], ["O", 0.0431, 0.9683, 0.4973], ["B", 0.638, 0.9782, 0.546], ["B", 0.4064, 0.2655, 0.8849], ["O", 0.4304, 0.2973, 0.5821], ["B", 0.8721, 0.122, 0.8641], ["Ba", 0.3116, 0.5851, 0.7634], ["O", 0.0749, 0.7034, 0.6366], ["Ba", 0.88, 0.0645, 0.6708], ["O", 0.4456, 0.1586, 0.8916], ["O", 0.4111, 0.4891, 0.6003], ["O", 0.3592, 0.3861, 0.4007], ["B", 0.0159, 0.9675, 0.891], ["B", 0.1593, 0.56, 0.8836], ["O", 0.6168, 0.4876, 0.7725], ["O", 0.1728, 0.0279, 0.4549], ["B", 0.8596, 0.5169, 0.598], ["O", 0.2063, 0.7329, 0.4226], ["B", 0.7425, 0.6345, 0.5093], ["B", 0.2579, 0.8052, 0.7038], ["B", 0.3677, 0.3966, 0.5861], ["O", 0.9548, 0.9503, 0.4221], ["B", 0.0288, 0.7542, 0.5651], ["B", 0.4917, 0.474, 0.6934], ["O", 0.4757, 0.5195, 0.9626], ["B", 0.3818, 0.1987, 0.5709], ["O", 0.0411, 0.9692, 0.9271], ["O", 0.6937, 0.0637, 0.563], ["O", 0.0903, 0.0633, 0.6862], ["O", 0.8314, 0.2057, 0.8479], ["B", 0.5592, 0.9396, 0.7717], ["B", 0.7928, 0.7425, 0.6481], ["B", 0.6401, 0.0495, 0.954], ["O", 0.106, 0.0678, 0.9784], ["O", 0.7186, 0.9688, 0.9599], ["O", 0.6712, 0.4171, 0.8794], ["O", 0.6172, 0.6435, 0.9848], ["O", 0.6691, 0.9475, 0.7611], ["O", 0.3822, 0.8832, 0.4002], ["B", 0.0919, 0.384, 0.4433], ["O", 0.8913, 0.6847, 0.6585], ["O", 0.7766, 0.855, 0.4221], ["B", 0.7342, 0.0333, 0.7475], ["O", 0.6222, 0.1192, 0.9838], ["B", 0.3014, 0.44, 0.4269], ["B", 0.4177, 0.4173, 0.9631], ["O", 0.885, 0.371, 0.9856], ["O", 0.8635, 0.0764, 0.5953], ["Ba", 0.8049, 0.4497, 0.6789]]}, "structure_after_r2scan": {"lattice_angstrom": [[11.814, 0.0, 0.0], [0.0, 11.814, 0.0], [0.0, 0.0, 38.708]], "sites_fractional": [["Ga", 0.0162, 0.9869, 0.3807], ["Ga", 0.2599, 0.2725, 0.383], ["Ga", 0.9783, 0.4636, 0.3706], ["Ga", 0.2734, 0.7975, 0.3814], ["Ga", 0.4914, 0.9738, 0.3822], ["Ga", 0.7381, 0.2689, 0.3788], ["Ga", 0.4839, 0.4744, 0.3791], ["Ga", 0.7245, 0.7746, 0.3858], ["As", 0.1276, 0.3662, 0.3405], ["Sb", 0.3793, 0.1296, 0.3466], ["As", 0.1296, 0.8743, 0.3405], ["Sb", 0.3726, 0.6309, 0.346], ["As", 0.6171, 0.3751, 0.3403], ["Sb", 0.8715, 0.1196, 0.3457], ["As", 0.6208, 0.8769, 0.3407], ["Sb", 0.8712, 0.6404, 0.3484], ["Ga", 0.0028, 0.2391, 0.3049], ["Ga", 0.2436, 0.0075, 0.306], ["Ga", 0.0108, 0.7473, 0.3055], ["Ga", 0.2435, 0.5061, 0.3057], ["Ga", 0.5064, 0.2441, 0.3042], ["Ga", 0.741, 0.0016, 0.3052], ["Ga", 0.5079, 0.7454, 0.3052], ["Ga", 0.7439, 0.508, 0.3065], ["As", 0.125, 0.125, 0.267], ["Sb", 0.375, 0.375, 0.267], ["As", 0.125, 0.625, 0.267], ["Sb", 0.375, 0.875, 0.267], ["As", 0.625, 0.125, 0.267], ["Sb", 0.875, 0.375, 0.267], ["As", 0.625, 0.625, 0.267], ["Sb", 0.875, 0.875, 0.267], ["Ga", 0.0087, 0.0, 0.2289], ["Ga", 0.2413, 0.25, 0.2289], ["Ga", 0.0087, 0.5, 0.2289], ["Ga", 0.2413, 0.75, 0.2289], ["Ga", 0.5087, 0.0, 0.2289], ["Ga", 0.7413, 0.25, 0.2289], ["Ga", 0.5087, 0.5, 0.2289], ["Ga", 0.7413, 0.75, 0.2289], ["As", 0.125, 0.375, 0.1907], ["Sb", 0.375, 0.125, 0.1907], ["As", 0.125, 0.875, 0.1907], ["Sb", 0.375, 0.625, 0.1907], ["As", 0.625, 0.375, 0.1907], ["Sb", 0.875, 0.125, 0.1907], ["As", 0.625, 0.875, 0.1907], ["Sb", 0.875, 0.625, 0.1907], ["Ga", 0.0087, 0.25, 0.1526], ["Ga", 0.2413, 0.0, 0.1526], ["Ga", 0.0087, 0.75, 0.1526], ["Ga", 0.2413, 0.5, 0.1526], ["Ga", 0.5087, 0.25, 0.1526], ["Ga", 0.7413, 0.0, 0.1526], ["Ga", 0.5087, 0.75, 0.1526], ["Ga", 0.7413, 0.5, 0.1526], ["As", 0.125, 0.125, 0.1144], ["Sb", 0.375, 0.375, 0.1144], ["As", 0.125, 0.625, 0.1144], ["Sb", 0.375, 0.875, 0.1144], ["As", 0.625, 0.125, 0.1144], ["Sb", 0.875, 0.375, 0.1144], ["As", 0.625, 0.625, 0.1144], ["Sb", 0.875, 0.875, 0.1144], ["Ga", 0.0097, 0.9977, 0.0771], ["Ga", 0.2444, 0.249, 0.0753], ["Ga", 0.0059, 0.5029, 0.0752], ["Ga", 0.2475, 0.7431, 0.0771], ["Ga", 0.5036, 0.0042, 0.0762], ["Ga", 0.7455, 0.2433, 0.0771], ["Ga", 0.5114, 0.4981, 0.0757], ["Ga", 0.7429, 0.7479, 0.0759], ["As", 0.1285, 0.3788, 0.038], ["Sb", 0.3753, 0.1273, 0.0342], ["As", 0.1284, 0.8718, 0.0407], ["Sb", 0.3744, 0.6187, 0.0372], ["As", 0.6327, 0.3661, 0.0397], ["Sb", 0.8778, 0.1184, 0.037], ["As", 0.6153, 0.8692, 0.0411], ["Sb", 0.8718, 0.6238, 0.033], ["Ga", 0.0118, 0.2528, 0.0028], ["Ga", 0.2243, 0.0053, 0.0015], ["Ga", 0.0524, 0.7157, 0.0058], ["Ga", 0.2301, 0.5099, 0.9969], ["Ga", 0.5277, 0.2433, 0.9983], ["Ga", 0.7246, 0.9978, 0.0065], ["Ga", 0.5039, 0.7512, 1.0], ["Ga", 0.766, 0.4604, 0.9991], ["O", 0.1521, 0.7019, 0.8014], ["B", 0.3191, 0.8401, 0.9597], ["O", 0.2383, 0.3998, 0.5788], ["O", 0.5981, 0.6389, 0.4581], ["N", 0.7407, 0.6547, 0.8657], ["O", 0.8446, 0.0503, 0.7554], ["B", 0.9327, 0.9507, 0.5147], ["B", 0.5855, 0.5524, 0.9682], ["O", 0.2172, 0.2216, 0.4258], ["O", 0.9124, 0.9752, 0.5499], ["B", 0.6785, 0.0879, 0.4243], ["O", 0.1541, 0.8696, 0.4684], ["N", 0.7885, 0.0495, 0.4401], ["B", 0.0381, 0.6302, 0.7032], ["O", 0.0224, 0.7233, 0.7192], ["O", 0.3194, 0.3065, 0.8853], ["O", 0.6298, 0.66, 0.3974], ["O", 0.1363, 0.3586, 0.904], ["B", 0.7522, 0.0616, 0.6031], ["B", 0.2406, 0.3884, 0.8906], ["N", 0.6925, 0.0482, 0.6349], ["B", 0.5847, 0.1874, 0.9063], ["O", 0.5426, 0.9538, 0.564], ["B", 0.4189, 0.1228, 0.7855], ["O", 0.4323, 0.7811, 0.6266], ["N", 0.6593, 0.7894, 0.8173], ["O", 0.6015, 0.4764, 0.6777], ["O", 0.2826, 0.7422, 0.9429], ["O", 0.3142, 0.1498, 0.8018], ["B", 0.1099, 0.2756, 0.9275], ["O", 0.4731, 0.3176, 0.9607], ["N", 0.2376, 0.8096, 0.6202], ["O", 0.79, 0.4608, 0.6123], ["B", 0.6216, 0.9789, 0.6479], ["B", 0.9633, 0.6664, 0.6294], ["B", 0.1022, 0.9706, 0.4714], ["O", 0.2954, 0.3584, 0.7906], ["B", 0.1668, 0.0254, 0.6913], ["O", 0.4454, 0.1222, 0.5739], ["O", 0.4473, 0.2292, 0.7726], ["B", 0.4956, 0.8008, 0.654], ["B", 0.7392, 0.8843, 0.5093], ["O", 0.0977, 0.3048, 0.5462], ["B", 0.9374, 0.3837, 0.9523], ["O", 0.0338, 0.3029, 0.9535], ["B", 0.9294, 0.3335, 0.4221], ["Ba", 0.959, 0.7834, 0.8425], ["O", 0.6141, 0.0897, 0.9214], ["B", 0.4516, 0.0082, 0.5783], ["O", 0.5248, 0.8392, 0.7719], ["O", 0.3716, 0.9527, 0.5973], ["B", 0.6175, 0.3792, 0.8928], ["B", 0.3451, 0.2582, 0.789], ["O", 0.4272, 0.6055, 0.4914], ["O", 0.4247, 0.8488, 0.973], ["O", 0.9588, 0.2118, 0.5094], ["O", 0.8111, 0.6354, 0.5059], ["B", 0.5403, 0.6117, 0.4873], ["O", 0.9143, 0.445, 0.9259], ["B", 0.951, 0.7765, 0.7437], ["B", 0.735, 0.4591, 0.7578], ["O", 0.1893, 0.509, 0.8046], ["O", 0.6582, 0.278, 0.9045], ["O", 0.0616, 0.5412, 0.6878], ["Ba", 0.1085, 0.099, 0.8374], ["B", 0.193, 0.6714, 0.9453], ["N", 0.9097, 0.2462, 0.4472], ["O", 0.6857, 0.9806, 0.5207], ["O", 0.827, 0.5547, 0.5604], ["O", 0.1337, 0.0789, 0.3936], ["B", 0.5805, 0.76, 0.7925], ["B", 0.9256, 0.0627, 0.5715], ["O", 0.9052, 0.5695, 0.8086], ["N", 0.5642, 0.8974, 0.6658], ["O", 0.4652, 0.0213, 0.7835], ["B", 0.7451, 0.2527, 0.7282], ["O", 0.5964, 0.5405, 0.8352], ["O", 0.5594, 0.4887, 0.4198], ["O", 0.9565, 0.5782, 0.6076], ["O", 0.9898, 0.1563, 0.5672], ["Ba", 0.6014, 0.5601, 0.5876], ["O", 0.1256, 0.3253, 0.8258], ["O", 0.2439, 0.9276, 0.9616], ["O", 0.026, 0.403, 0.423], ["O", 0.8498, 0.8869, 0.4995], ["O", 0.6113, 0.603, 0.5164], ["B", 0.195, 0.3923, 0.8097], ["B", 0.6002, 0.5566, 0.8011], ["N", 0.1409, 0.6298, 0.9767], ["N", 0.9911, 0.6546, 0.5352], ["O", 0.2668, 0.208, 0.5616], ["B", 0.0918, 0.09, 0.9484], ["O", 0.0778, 0.3243, 0.476], ["O", 0.3006, 0.4224, 0.9637], ["O", 0.7348, 0.3668, 0.7368], ["O", 0.1445, 0.1671, 0.925], ["B", 0.2058, 0.7833, 0.451], ["N", 0.2453, 0.9513, 0.7005], ["Ba", 0.266, 0.599, 0.6472], ["B", 0.8404, 0.9441, 0.4282], ["B", 0.8762, 0.6026, 0.778], ["O", 0.5875, 0.0303, 0.415], ["O", 0.0482, 0.9347, 0.8787], ["O", 0.7371, 0.7798, 0.6828], ["O", 0.9684, 0.9644, 0.7982], ["O", 0.1102, 0.6065, 0.8547], ["B", 0.1617, 0.1195, 0.4251], ["O", 0.8683, 0.3624, 0.3935], ["B", 0.8123, 0.1701, 0.4386], ["O", 0.2066, 0.4436, 0.4463], ["O", 0.256, 0.4977, 0.8807], ["O", 0.8957, 0.7168, 0.7673], ["N", 0.7081, 0.2103, 0.4222], ["B", 0.6965, 0.7256, 0.8427], ["O", 0.6778, 0.7866, 0.511], ["B", 0.5968, 0.596, 0.4244], ["B", 0.6747, 0.5552, 0.8627], ["O", 0.8008, 0.2266, 0.6993], ["O", 0.5369, 0.7187, 0.6772], ["O", 0.8216, 0.5357, 0.7524], ["O", 0.7121, 0.7111, 0.6244], ["O", 0.4062, 0.517, 0.7011], ["B", 0.6249, 0.7967, 0.6794], ["O", 0.5024, 0.3946, 0.888], ["B", 0.8803, 0.6147, 0.5335], ["O", 0.3504, 0.5706, 0.436], ["Ba", 0.9275, 0.4292, 0.8627], ["O", 0.6706, 0.4765, 0.9628], ["B", 0.1477, 0.6082, 0.8198], ["B", 0.1995, 0.3039, 0.562], ["O", 0.1039, 0.7972, 0.5718], ["O", 0.5433, 0.6476, 0.7852], ["B", 0.3424, 0.8526, 0.6126], ["B", 0.9834, 0.2566, 0.4773], ["B", 0.0183, 0.223, 0.5394], ["B", 0.9195, 0.9673, 0.7682], ["B", 0.1337, 0.7864, 0.6068], ["O", 0.6912, 0.1754, 0.7496], ["O", 0.9462, 0.8902, 0.7405], ["O", 0.1495, 0.6348, 0.9133], ["N", 0.928, 0.0974, 0.8849], ["O", 0.2701, 0.7356, 0.7048], ["B", 0.3485, 0.6335, 0.4658], ["O", 0.2802, 0.7217, 0.4723], ["O", 0.0283, 0.982, 0.4995], ["B", 0.64, 0.0045, 0.5517], ["B", 0.4342, 0.3006, 0.8886], ["O", 0.4218, 0.3155, 0.5833], ["B", 0.8718, 0.164, 0.8645], ["Ba", 0.3276, 0.6223, 0.7621], ["O", 0.0537, 0.7382, 0.6296], ["Ba", 0.8808, 0.0373, 0.6816], ["O", 0.4799, 0.1946, 0.8907], ["O", 0.3926, 0.5021, 0.6038], ["O", 0.3413, 0.4067, 0.4007], ["B", 0.9958, 0.0098, 0.8996], ["B", 0.1744, 0.581, 0.8843], ["O", 0.648, 0.4783, 0.7796], ["O", 0.1347, 0.0696, 0.4563], ["B", 0.8576, 0.5268, 0.5939], ["O", 0.1852, 0.7551, 0.4182], ["B", 0.704, 0.6743, 0.5089], ["B", 0.255, 0.8407, 0.7017], ["B", 0.3519, 0.4092, 0.5888], ["O", 0.9542, 0.9385, 0.4211], ["B", 0.0478, 0.7254, 0.5527], ["B", 0.505, 0.497, 0.6898], ["O", 0.4726, 0.5225, 0.9625], ["B", 0.3766, 0.2136, 0.5729], ["O", 0.0198, 0.0134, 0.9354], ["O", 0.6998, 0.0789, 0.5724], ["O", 0.09, 0.0938, 0.6839], ["O", 0.8369, 0.2375, 0.843], ["B", 0.5533, 0.9518, 0.7747], ["B", 0.7754, 0.7227, 0.6516], ["B", 0.6548, 0.0636, 0.9533], ["O", 0.11, 0.1073, 0.9833], ["O", 0.7231, 0.9745, 0.9595], ["O", 0.6915, 0.4621, 0.8832], ["O", 0.6087, 0.6577, 0.9805], ["O", 0.6609, 0.985, 0.7681], ["O", 0.3835, 0.8838, 0.3997], ["B", 0.11, 0.3851, 0.4479], ["O", 0.8863, 0.6846, 0.6562], ["O", 0.7709, 0.8532, 0.4226], ["B", 0.7312, 0.0724, 0.759], ["O", 0.6259, 0.125, 0.9834], ["B", 0.2995, 0.4716, 0.4273], ["B", 0.4168, 0.4192, 0.9623], ["O", 0.8878, 0.3678, 0.9845], ["O", 0.8689, 0.0574, 0.604], ["Ba", 0.8225, 0.4372, 0.6754]]}, "definitions": "The barrier for holes is the channel's valence edge less the insulator's, and that for electrons is the insulator's conduction edge less the channel's. By our own rule, the glass's valence edge passes over one filled level for every 20 anions, which in oxides usually puts it 0.2 to 0.7 eV under the highest, and with nitrogen can put it further. Its conduction edge passes over up to as many empty levels that are spread over fewer than ten atoms.", "run_times": ["r²SCAN and HSE06 on the channel's crystal in our DFT code (8 atoms): 91 s on 16 vCPUs (AMD EPYC).", "melt, quench and vibrations of the glass with PET-MAD, 6 runs (129 atoms): 4,871 to 5,123 s each on 4 vCPUs (AMD EPYC).", "r²SCAN relaxation of the glass in our DFT code, 6 runs (129 atoms): 512 to 1,041 s each on 16 vCPUs (AMD EPYC, Intel Xeon).", "levels of the glass in our DFT code, once with HSE06 and twice with dielectric-dependent PBE0, 6 runs (129 atoms): 366 to 731 s each on 16 vCPUs (AMD EPYC, Intel Xeon).", "melt and quench of the insulator on the channel with PET-MAD, 10 runs (280 atoms): 645 to 3,245 s each on 16 vCPUs (AMD EPYC, Intel Xeon).", "r²SCAN relaxation of the stack in our DFT code, 10 runs (280 atoms): 314 to 651 s each on 16 vCPUs (AMD EPYC, Intel Xeon)."]}